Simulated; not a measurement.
{"formula": "KBrO4", "space_group": "Pnma", "property": "surface energy and band edges", "of": {"face": "(0 0 1)", "termination": "O, with O at 0.22 Å and K at 0.85 Å beneath it as cut"}, "method": {"name": "r²SCAN on a slab, with HSE06 for the band edges that are marked so", "program": "dft", "known_error": "In our tests on ten faces, ionisation energies were on average 0.4 eV off in HSE06 and 0.8 in r²SCAN, and up to 1.1 and 1.7 too low (MgO), and seven faces' affinities 0.3 and 0.4 eV off on average, and up to 0.9 and 1.2; the surface energy is untested."}, "notes": ["The cut breaks 15.2 K–O (2.77 to 3.06 Å) bonds per nm², for the two new faces together.", "The slab is bare and stoichiometric. A learned potential (PET-OMat) chose its cut and starting positions, from which r²SCAN relaxed it, with its middle held. A reconstruction may have been missed.", "The remaining notes are on the crystal's structure and ground state.", "The gap in r²SCAN is typically 20 to 30% too narrow, by our tests."], "caution": "Some of these results are doubtful; see the notes after them.", "structure": {"cell": {"a": 8.926, "b": 5.881, "c": 7.492}, "sites": [["K", "4c", 0.1779, 0.25, 0.1615], ["Br", "4c", 0.0719, 0.25, 0.6845], ["O", "4c", 0.2125, 0.25, 0.5474], ["O", "4c", 0.4149, 0.25, 0.9235], ["O", "8d", 0.0815, 0.0259, 0.8111]], "relaxed_in": "r²SCAN", "starting_structure": "a measured one from the Crystallography Open Database", "slab": {"atoms": 72, "thickness_A": 22.5, "surface_cell": {"a": 5.88, "b": 8.93, "gamma": 90.0}}}, "values": {"surface_energy_J_per_m2": 0.15, "ionisation_energy_eV": 8.29, "electron_affinity_eV": 4.05, "ionisation_energy_hse06_eV": 9.22, "electron_affinity_hse06_eV": 3.58, "gap_at_face_eV": 4.23, "tensile_surface_stress_averaged_over_directions_N_per_m": 0.3, "outer_atoms_move_out_from_slab_middle_A": {"O": 0.02}}, "ground_state": {"method": "r²SCAN", "program": "dft", "energy_above_hull_meV_per_atom": 260, "magnetic_order": "none"}, "notes_on_the_results": {"notes": ["Another cut of this face, which the learned potential puts about as low or lower, wasn't calculated to the end or failed a check."]}, "run_times": {"this_property": ["The learned potential PET-OMat, first guess at the structure, which DFT may not use (24 atoms): 9 s on 4 vCPUs (Intel Xeon).", "The learned potential PET-OMat, screening and relaxations of candidate slabs, 3 runs (at most 128 atoms): from 2.9 min (1 face) to 7.2 min (12 faces) on 16 vCPUs, summing to 14 min.", "r²SCAN relaxation in a fixed cell, 12 runs (cell with vacuum): from 13 s (48 atoms, 6 k-points, 4 steps) to 4.7 min (120 atoms, 20 k-points, 6 steps) on 16 vCPUs, summing to 14 min.", "r²SCAN single point, 16 runs: from 10 s (48 atoms, 12 k-points, cell with vacuum) to 8.3 min (120 atoms, 48 k-points, cell with vacuum) on 16 vCPUs, summing to 18 min.", "r²SCAN single point, 3 runs: from 14 s (24 atoms, 36 k-points) to 50 s (48 atoms, 6 k-points, cell with vacuum) on 4 vCPUs (Intel Xeon), summing to 83 s.", "r²SCAN single point with band energies, 5 runs (cell with vacuum): from 38 s (72 atoms, 12 k-points, bands at 22 k-points) to 7.6 min (120 atoms, 48 k-points, bands at 14 k-points) on 16 vCPUs, summing to 15 min.", "r²SCAN single point with band energies, 2 runs (24 atoms, bands at 1 k-point): 11 s (16 k-points) and 13 s (24 k-points) on 4 vCPUs (Intel Xeon).", "HSE06 single point with band energies (24 atoms, 16 k-points, bands at 2 k-points): 29 s on 16 vCPUs (AMD EPYC).", "HSE06 single point, 5 runs (cell with vacuum): from 57 s (48 atoms, 6 k-points) to 6.6 min (72 atoms, 6 k-points) on 16 vCPUs (Intel Xeon), summing to 16 min.", "Together these used 20 vCPU-hours.", "These runs were for 5 cuts of its faces together."]}}